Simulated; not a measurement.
{"formula": "V4Ru5In", "space_group": "P4/mmm", "property": "electric field gradients and quadrupole couplings", "method": {"name": "r²SCAN", "program": "dft", "known_error": "In our tests on 74 crystals, none a known magnet or with a U, 83 quadrupole couplings lay typically 10% from the measured ones, but small ones can be far off, and in four salts with nearly degenerate d orbitals Fe's Mössbauer splittings were mostly 1.6 to 3 times too large."}, "notes": ["The gradients are for atoms at rest. Vzz is the tensor's principal value of largest size. A coupling is the size of eQVzz/h, for the isotope's tabulated quadrupole moment Q (Stone, IAEA, INDC(NDS)-0833, 2021). A site's number counts its element's sites in the structure's order.", "Spin–orbit coupling is left out, which can move the gradients at and beside In. In our tests it moved some heavy elements' by next to nothing, and Bi's in Bi₂Se₃ by over half.", "The gradients are those of the magnetic state, whose order, uneven filling of the orbitals or slight distortion can give a site a gradient or an asymmetry that the structure's symmetry forbids. Where it makes a site's atoms differ, the largest is given. An NQR line leaves out the hyperfine field of that order, which would split it.", "The remaining notes are on the crystal's structure and ground state.", "r²SCAN can give a metal moments that are too large, or that the real one lacks, and can choose the wrong order."], "caution": "The crystal's structure or ground state is in some doubt; see the notes after the results.", "values": {"sites": {"V1": {"Vzz_1e21_V_per_m2": 0.04, "asymmetry": 0.0, "isotope": "51V", "quadrupole_coupling_size_MHz": 0.052, "highest_NQR_line_MHz": 0.011}, "V2": {"Vzz_1e21_V_per_m2": 1.12, "asymmetry": 0.0, "isotope": "51V", "quadrupole_coupling_size_MHz": 1.41, "highest_NQR_line_MHz": 0.302}, "Ru1": {"Vzz_1e21_V_per_m2": -1.24, "asymmetry": 0.0, "isotope": "101Ru", "quadrupole_coupling_size_MHz": 13.8, "highest_NQR_line_MHz": 4.14}, "Ru2": {"Vzz_1e21_V_per_m2": -0.91, "asymmetry": 0.0, "isotope": "101Ru", "quadrupole_coupling_size_MHz": 10.1, "highest_NQR_line_MHz": 3.03}, "Ru3": {"Vzz_1e21_V_per_m2": -0.09, "asymmetry": 0.0, "isotope": "101Ru", "quadrupole_coupling_size_MHz": 1.04, "highest_NQR_line_MHz": 0.312}, "In": {"Vzz_1e21_V_per_m2": -6.71, "asymmetry": 0.0, "Vzz_axis": "along c", "isotope": "115In", "quadrupole_coupling_size_MHz": 125, "highest_NQR_line_MHz": 20.9}}}, "structure": {"cell": {"a": 3.004, "c": 15.581}, "sites": [["V", "2g", 0, 0, 0.0962], ["V", "2g", 0, 0, 0.2907], ["Ru", "1c", 0.5, 0.5, 0], ["Ru", "2h", 0.5, 0.5, 0.1887], ["Ru", "2h", 0.5, 0.5, 0.3754], ["In", "1b", 0, 0, 0.5]], "relaxed_in": "r²SCAN", "starting_structure": "a calculated one from the Alexandria database"}, "ground_state": {"method": "r²SCAN", "program": "dft", "energy_above_hull_meV_per_atom": 6, "magnetic_order": "ferromagnetic", "kind_of_order_is_decided_in_this_method": false}, "notes_on_the_results": {"notes": ["By Löwdin's projections, In's p orbital along the axis of Vzz holds 0.88 electrons, and the two across it 0.73 each on average. These counts move charge from anions to cations, so they compare only between sites with like neighbours, and to about 0.03 electron. In our tests an imbalance of under 0.2 electron followed the gradient poorly.", "At V1, V2, Ru1, Ru2 and Ru3, a coarser mesh of k-points may change the gradient by up to a quarter, or by 0.04 × 10²¹ V/m² where it is small.", "The remaining notes are on the crystal's structure and ground state.", "The magnetic order is undecided, since the lowest states are too close to rank with confidence."]}, "run_times": {"this_property": ["r²SCAN single point with electric field gradients, 2 runs (10 atoms, spin-polarised): 49 s (1,350 k-points) and 73 s (2,888 k-points) on 16 vCPUs (AMD EPYC).", "r²SCAN single point (10 atoms, 676 k-points, spin-polarised): 31 s on 16 vCPUs (AMD EPYC).", "Together these used 41 vCPU-minutes."]}}